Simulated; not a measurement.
{"formula": "YRuRh", "space_group": "Imma", "property": "relaxed structure and formation energy", "method": {"name": "r²SCAN", "program": "dft", "known_error": "On alloys and other crystals with few anions or none in our tests, it missed measured formation enthalpies by 0.05 eV per atom and volumes by 1.5% on average. Its competing phases and elements may have used any of our builds. Put on one zero, their energies agreed within 0.13 meV per atom in nine of ten, but about one magnetic run in fifty ended in another state."}, "notes": ["A learned potential took the relaxation's first steps, and DFT finished it. No distortion of lower symmetry was looked for, except any that an order of spins or orbitals brings, so the crystal may be unstable against one.", "The hull is built from a list of measured and predicted phases of these elements, in the same method. Most of those were relaxed by a learned potential and then loosely by DFT, which in a few left the potential's cell as it was.", "In our tests the cohesive energies of 22 transition metals missed by 0.4 eV per atom on average, and a compound carries its elements' errors in proportion.", "The states at the Fermi level are averaged over about 0.1 eV.", "The formation energy is relative to hcp Y (ferromagnetic in r²SCAN, unlike the real metal; the moments lower that metal by about 40 meV per Y atom), hcp Ru and fcc Rh.", "Our list of phases has no other structure of this formula, so none was compared."], "structure": {"cell": {"a": 4.987, "b": 5.407, "c": 7.857}, "sites": [["Y", "4e", 0, 0.25, 0.6205], ["Ru", "4c", 0.25, 0.25, 0.25], ["Rh", "4a", 0, 0, 0]], "relaxed_in": "r²SCAN", "before_relaxation": {"source": "a calculated one from the Alexandria database", "space_group": "Imma", "cell": {"a": 5.12, "b": 5.427, "c": 7.789}, "sites": [["Y", "4e", 0, 0.25, 0.621], ["Ru", "4c", 0.25, 0.25, 0.25], ["Rh", "4a", 0, 0, 0]]}}, "values": {"formation_energy_eV_per_atom": -0.54, "energy_above_hull_meV_per_atom": 43, "cohesive_energy_eV_per_atom": 5.83, "band_gap_eV": 0.0, "states_at_fermi_level_per_eV_per_atom": 0.74, "unenhanced_sommerfeld_coefficient_mJ_per_K2_per_mol_of_atoms": 1.75, "density_g_per_cm3": 9.18, "volume_Å3_per_atom": 17.65, "magnetic_order": "none", "dimensions_of_bonding": 3, "is_polar": false, "nearest_neighbours_Å": {"Ru–Ru": 2.49, "Ru–Rh": 2.69, "Y–Rh": 2.99}, "neighbours": {"Y": "6 Rh (4 at 2.99 and 2 at 3.27 Å), 6 Ru (4 at 3.15 and 2 at 3.17 Å) and 4 Y (2 at 3.22 and 2 at 3.30 Å)", "Ru": "2 Ru at 2.49 Å, 4 Rh at 2.69 Å and 6 Y (4 at 3.15 and 2 at 3.17 Å) [icosahedron]", "Rh": "4 Ru at 2.69 Å, 2 Rh at 2.70 Å and 6 Y (4 at 2.99 and 2 at 3.27 Å) [icosahedron]"}, "lowest_mixture_of_other_formulas": [{"formula": "YRh", "space_group": "Pm-3m", "share_of_atoms": 0.667, "formation_energy_eV_per_atom": -0.874, "structure_is_from": "the Materials Project"}, {"formula": "Ru", "share_of_atoms": 0.333}], "energy_above_that_mixture_meV_per_atom": 43}, "notes_on_the_results": {"notes": ["No lower state came from starting with parallel or opposed spins."]}, "run_times": {"relaxation_and_ground_state": ["The learned potential PET-MAD, first guess at the structure, which DFT may not use (6 atoms): 17 s on 4 vCPUs (AMD EPYC).", "r²SCAN single point, 15 runs: from 7 s (6 atoms, 384 k-points, light settings) to 24 s (12 atoms, 150 k-points, spin-polarised, light settings) on 4 vCPUs (AMD EPYC), summing to 3.5 min.", "r²SCAN single point, 3 runs (spin-polarised, light settings): from 12 s (6 atoms, 300 k-points) to 22 s (12 atoms, 192 k-points) on 16 vCPUs (AMD EPYC), summing to 46 s.", "r²SCAN relaxation (6 atoms, 384 k-points, 6 steps): 18 s on 4 vCPUs (AMD EPYC).", "r²SCAN single point with band energies (6 atoms, 432 k-points, bands at 322 k-points): 9 s on 16 vCPUs (AMD EPYC).", "Together these used 31 vCPU-minutes."]}}